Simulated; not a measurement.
{"formula": "Na2BaNpCl8", "space_group": "P2/m", "property": "Mössbauer parameters", "of": {"nucleus": "237Np"}, "method": {"name": "r²SCAN", "program": "dft", "known_error": "In our tests its isomer shifts missed 6 measured ones by 6 mm/s on average, of a range of 92."}, "notes": ["The parameters are for atoms at rest. They are calculated with harder PAW data than usual. Velocities are for the γ ray of 59.54 keV. They are calculated without the U, on the structure and in the magnetic order that r²SCAN+U gave. The coupling is eQVzz, for the ground level's tabulated quadrupole moment Q of +3886 mb (Stone, IAEA, INDC(NDS)-0833, 2021).", "The isomer shift is against NpAl₂, from the density at the nucleus by a straight line that is fitted to the measured shifts of 6 sites. So few sites, of which only one is in a metal, make the known error itself unsure. The one of Np(VI) was missed by 16 mm/s when it was left out of the fit. We haven't compared this nucleus's calculated couplings with measured ones.", "Spin–orbit coupling is left out, which can move the gradients at and beside Np. In our tests it moved some heavy elements' by next to nothing, and Bi's in Bi₂Se₃ by over half.", "The gradients are those of the magnetic state, whose order, uneven filling of the orbitals or slight distortion can give a site a gradient or an asymmetry that the structure's symmetry forbids.", "The remaining notes are on the crystal's structure and ground state.", "The ground state's moments on neptunium are the spins alone, without the orbital moments that spin–orbit coupling brings. The real moments on neptunium, and their order, may be quite different, or they may vanish.", "r²SCAN+U can choose the wrong magnetic order, or give one to a crystal that really has none."], "caution": "The crystal's structure or ground state is in some doubt; see the notes after the results.", "structure": {"cell": {"a": 6.419, "b": 8.959, "c": 6.491, "beta": 89.82}, "sites": [["Na", "2i", 0, 0.2368, 0], ["Ba", "1g", 0.5, 0, 0.5], ["Np", "1h", 0.5, 0.5, 0.5], ["Cl", "2m", 0.135, 0, 0.7734], ["Cl", "2n", 0.1818, 0.5, 0.75], ["Cl", "4o", 0.3363, 0.2872, 0.2727]], "relaxed_in": "r²SCAN+U (U = 1 eV on Np)", "starting_structure": "a calculated one from the Alexandria database"}, "values": {"sites": {"Np": {"isomer_shift_mm_per_s": -4, "quadrupole_coupling_mm_per_s": null}}}, "ground_state": {"method": "r²SCAN+U", "program": "dft", "energy_above_hull_meV_per_atom": 69, "magnetic_order": "ferromagnetic", "kind_of_order_is_decided_in_this_method": false}, "notes_on_the_results": {"notes": ["At Np the calculation gives a quadrupole coupling eQVzz of +18.18 mm/s, from Vzz = +9.29 at 68° to its shortest bond (to Cl) and η = 0.61, with Vzz in 10²¹ V/m².", "No quadrupole coupling is given as a value, since the f shell may be partly filled, and this calculation can't be relied on for which of its orbitals are filled.", "No hyperfine field is given, since at Np it usually comes mostly from the 5f electrons' orbital moment, which needs spin–orbit coupling.", "The remaining notes are on the crystal's structure and ground state.", "The magnetic order is undecided, since the lowest states are too close to rank with confidence.", "The electrons with a U may settle in several states, and this is the lowest that a search found in this cell."]}, "run_times": {"this_property": ["r²SCAN single point (12 atoms, 24 k-points, spin-polarised): 43 s on 4 vCPUs (Intel Xeon).", "r²SCAN single point (12 atoms, 96 k-points, spin-polarised): 36 s on 16 vCPUs (Intel Xeon).", "r²SCAN single point with electric field gradients (12 atoms, 96 k-points, spin-polarised, 800 eV cutoff): 2.1 min on 16 vCPUs (Intel Xeon).", "Together these used 46 vCPU-minutes."]}}